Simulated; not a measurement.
{"formula": "Cu6InO8Cl", "space_group": "Fm-3m", "property": "magnetic moments under pressure", "method": {"name": "r²SCAN, from cells of slightly less and more volume with the shape and atoms relaxed, at 0 K", "program": "dft", "known_error": "In our tests of r²SCAN on three strongly magnetic metals, the net moment's fall with pressure was within 12% of the measured one in two of them, but three times too small in YFe₂, and in 29 crystals whose d ln m/d ln V was 1 or more, another meta-GGA found no magnetic order in half, and typically differed by a factor of two in the rest."}, "notes": ["The remaining notes are on the crystal's structure and ground state.", "Without a U, r²SCAN can turn an insulating oxide or halide with moments into a metal.", "r²SCAN can give a metal moments that are too large, or that the real one lacks, and can choose the wrong order."], "caution": "The crystal's structure or ground state is in some doubt; see the notes after the results.", "structure": {"cell": {"a": 9.099}, "sites": [["Cu", "24d", 0, 0.25, 0.25], ["In", "4a", 0, 0, 0], ["Cl", "4b", 0.5, 0.5, 0.5], ["O", "32f", 0.1427, 0.1427, 0.1427]], "relaxed_in": "r²SCAN", "starting_structure": "a calculated one from the Materials Project"}, "values": {"log_moment_slope_with_log_volume": 0.25, "hydrostatic_bulk_modulus_GPa": 164}, "ground_state": {"method": "r²SCAN", "program": "dft", "energy_above_hull_meV_per_atom": 0, "magnetic_order": "ferrimagnetic", "kind_of_order_is_decided_in_this_method": false}, "notes_on_the_results": {"notes": ["With 2% less and more volume (steps of 0.02 in ln V), and the shape and atoms relaxed, in the same magnetic order, the pressure changes by +3.44 and −3.14 GPa, which is a bulk modulus of 164 GPa.", "The integral of the spin density's size, which is 0.22 μB per atom, changes by −0.52% when squeezed and by +0.48% when stretched, so d ln m/d ln V is 0.25. The net moment changes by −0.001 and +0.001 μB per formula unit.", "The remaining notes are on the crystal's structure and ground state.", "The magnetic order is undecided, since the lowest states are too close to rank with confidence.", "In its magnetic order, a distortion strains the crystal by up to 0.5% and shifts atoms by up to 0.03 Å, which is averaged out in the structure that is given."]}, "run_times": {"this_property": ["r²SCAN relaxation in a fixed cell, 6 runs (16 atoms, 8×8×8 k-mesh, spin-polarised): from 29 s (1 step) to 1.9 min (5 steps) on 16 vCPUs (AMD EPYC), summing to 5.3 min."]}}